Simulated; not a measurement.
{"formula": "MgCdTe2", "space_group": "P-4m2", "property": "point defect", "of": {"defect": "interstitial H"}, "method": {"name": "DD-RSH-CAM supercell at one k-point, with the atoms held where r²SCAN+rVV10 left them after a search in PBEsol, and corrected for its size", "program": "VASP 6.6.1, with our DFT code for the band gap and the permittivities, and pydefect 0.10.1 for the correction", "known_error": "Hydrogen's levels were 0.13 eV from measured ones on average in eight semiconductors."}, "notes": ["Charges from +1 to −1 were calculated, in a supercell of 48 atoms whose images lie 12.1 Å apart. There, at one mean-value k-point, away from Γ, VASP relaxed ten defect structures with PBEsol, and then, with r²SCAN+rVV10, the best at each charge that the defect held. A relaxation stops, often at its first step in the second functional, once it is predicted to gain under 4 meV more in the first or 8 meV in the second, and that gain is counted. One that runs out of steps may have up to 50 meV left. The size correction (after Kumagai and Oba) uses a static permittivity of 8.6 to 8.7 by axis.", "VASP then ran DD-RSH-CAM on four of the defect's structures and on the perfect cell, with the atoms held. Those are the states that were stable in r²SCAN or might become so, and the hybrid hasn't tested any other charge. The valence-band top is the perfect cell's highest level, moved by r²SCAN's step from its k-point to the true top, and the gap of 2.9 eV is DD-RSH-CAM's by our DFT code. These values leave out spin–orbit coupling, which narrows the ground state's gap by 0.25 eV. DD-RSH-CAM's share of exact exchange falls from 100% at short range to 16% at long range, which is the inverse of the crystal's electronic permittivity, and is half way between at 0.4 Å.", "Only its likeliest places were calculated, so a lower one may have been missed. Only the nearest neighbours are listed, so longer bonds may be left out.", "The remaining notes are on the crystal's structure and ground state.", "The gap in r²SCAN+rVV10 is typically 20 to 30% too narrow, by our tests.", "With spin–orbit coupling a gap in r²SCAN+rVV10 is usually too narrow, so it needn't be nearer the real one than the gap without."], "values": {"host_band_gap_eV": 2.91, "stable_charges": [1, -1], "transition_levels": [{"charges": "+1/-1", "above_valence_band_eV": 1.56, "below_conduction_band_eV": 1.35}]}, "structure": {"cell": {"a": 4.589, "c": 6.454}, "sites": [["Mg", "1a", 0, 0, 0], ["Cd", "1c", 0.5, 0.5, 0.5], ["Te", "2g", 0, 0.5, 0.2445]], "relaxed_in": "r²SCAN+rVV10", "starting_structure": "a calculated one from the Materials Project"}, "ground_state": {"method": "r²SCAN+rVV10", "program": "our DFT code", "energy_above_hull_meV_per_atom": 3, "magnetic_order": "none"}, "notes_on_the_results": {"notes": ["As the Fermi level rises through the gap, the defect's charge goes from +1 to −1. (+1/−1) lies 1.56 eV above the valence-band top and 1.35 eV below the conduction-band bottom. It takes more than one electron at once (negative U), and there the charge 0 lies 0.55 eV higher.", "Counting from the valence-band top, the study from r²SCAN+rVV10's energies, in HSE06's gap of 2.4 eV, has (+1/−1) at 1.17 eV. That puts (+1/−1) 1.20 eV below HSE06's conduction-band bottom.", "At a charge of +1, it has 1 Te at 1.68 Å. At a charge of −1, it has 2 Mg at 1.91 Å, and 2 Mg atoms have moved 0.7 to 0.8 Å towards it."]}, "run_times": {"this_property": ["Our DFT code, r²SCAN DFPT permittivity and Born charges with their ground state (4 atoms, 108 k-points, further k-points of its own for the field's response): 43 s on 4 vCPUs (Intel Xeon 6975P-C).", "Our DFT code, RPA@r²SCAN dielectric matrix at one q-point with its ground state (4 atoms, 4 k-points, 1,220 empty bands, 150 eV screening cutoff): 11 s on 16 vCPUs (Intel Xeon).", "Our DFT code, DD-RSH-CAM single point (4 atoms, 64 k-points): 13 s on 16 vCPUs (Intel Xeon 6975P-C).", "Our DFT code, DD-RSH-CAM's screened stand-in single point with band energies (4 atoms, 64 k-points, bands at 1 k-point): 21 s on 16 vCPUs (AMD EPYC).", "Our DFT code, r²SCAN single point, 2 runs (4 atoms): 6 s (64 k-points) and 6 s (256 k-points) on 4 vCPUs (AMD EPYC).", "Our DFT code, r²SCAN single point with band energies, 3 runs (4 atoms): from 4 s (245 k-points, bands at 4 k-points) to 9 s (64 k-points, bands at 66 k-points) on 4 vCPUs, summing to 19 s.", "Our DFT code, HSE06 single point with band energies (4 atoms, 64 k-points, bands at 1 k-point): 11 s on 16 vCPUs (AMD EPYC).", "Our DFT code, r²SCAN DFPT Γ-point phonons, permittivity and Born charges with their ground state (4 atoms, 108 k-points, further k-points of its own for the field's response): 1.9 min on 4 vCPUs (Intel Xeon Platinum 8259CL).", "pydefect, finite-size charge corrections, 20 runs: 2 to 4 s each on 4 vCPUs, summing to 44 s.", "Its runs, timed or not, include those on the perfect crystal, and the semilocal search for the defect's structures."]}}